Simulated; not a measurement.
{"formula": "Tl2HgNpCl8", "space_group": "P2/m", "property": "relaxed structure and formation energy", "method": {"name": "r²SCAN+U (U = 1 eV on Np)", "program": "dft", "known_error": "On 18 oxides and halides of Np and Pu in our tests, each left out of the fit of its elements' energies, it missed measured formation enthalpies by 0.04 eV per atom on average, but, partly against estimated enthalpies, it put some halides 0.05 to 0.27 too low."}, "notes": ["A learned potential took the relaxation's first steps, and DFT finished it. No distortion of lower symmetry was looked for, except any that an order of spins or orbitals brings, so the crystal may be unstable against one.", "The values with spin–orbit coupling rest on a further run, with no atom moved and the spins started along c. All the others leave it out.", "The hull is built from a list of measured and predicted phases of these elements, in the same method. Most of those were relaxed by a learned potential and then loosely by DFT, which in a few left the potential's cell as it was.", "The energies of the metals with a U, and of O₂, F₂ and Cl₂, each have a shift that is fitted to measured formation enthalpies.", "In our tests on halides, partly against estimated enthalpies, the method favoured trivalent Np too much, by up to 0.25 eV per atom, which bears on the energy above the hull.", "A label such as Cl1 counts that element's sites, in the structure's order.", "Our list of phases has no other structure of this formula, so none was compared.", "The moments on neptunium are the spins alone, without the orbital moment, which opposes the spin and is usually as large or larger. The real moments on neptunium, and their order, may be quite different, or they may vanish.", "Neptunium has no stable isotope, so this crystal is radioactive.", "The formation energy isn't corrected for spin–orbit coupling.", "In our tests on NpO₂ and PuO₂, the gap in r²SCAN+U was 0.9 to 1.4 eV too narrow (against the measured gaps in McCleskey et al., J. Appl. Phys. 113, 013515, 2013).", "With spin–orbit coupling a gap in r²SCAN+U is usually too narrow, so it needn't be nearer the real one than the gap without.", "r²SCAN+U can choose the wrong magnetic order, or give one to a crystal that really has none."], "caution": "Some of these results are doubtful; see the notes after them.", "structure": {"cell": {"a": 6.71, "b": 9.091, "c": 6.68, "beta": 94.32}, "sites": [["Tl", "2i", 0, 0.2483, 0], ["Hg", "1g", 0.5, 0, 0.5], ["Np", "1h", 0.5, 0.5, 0.5], ["Cl", "2m", 0.3098, 0, 0.1962], ["Cl", "2n", 0.2796, 0.5, 0.1571], ["Cl", "4o", 0.2735, 0.291, 0.6292]], "relaxed_in": "r²SCAN+U (U = 1 eV on Np)", "before_relaxation": {"source": "a calculated one from the Alexandria database", "space_group": "P2/m", "cell": {"a": 6.693, "b": 9.329, "c": 6.852, "beta": 93.92}, "sites": [["Tl", "2i", 0, 0.254, 0], ["Hg", "1g", 0.5, 0, 0.5], ["Np", "1h", 0.5, 0.5, 0.5], ["Cl", "2m", 0.2999, 0, 0.2067], ["Cl", "2n", 0.2732, 0.5, 0.1699], ["Cl", "4o", 0.2784, 0.2963, 0.6346]]}}, "values": {"formation_energy_eV_per_atom": -1.472, "energy_above_hull_meV_per_atom": 29, "band_gap_eV": 2.12, "gap_is_direct": false, "least_direct_gap_eV": 2.19, "density_g_per_cm3": 4.62, "volume_Å3_per_atom": 33.86, "magnetic_order": "ferromagnetic", "kind_of_order_is_decided_in_this_method": false, "net_moment_μB_per_formula_unit": 3.0, "band_gap_with_spin_orbit_eV": 2.01, "dimensions_of_bonding": 3, "is_polar": false, "nearest_neighbours_Å": {"Hg–Cl": 2.31, "Np–Cl": 2.62, "Tl–Cl": 3.09}, "neighbours": {"Tl": "6 Cl (2 at 3.09, 2 at 3.22 and 2 at 3.28 Å) [TlCl₆ octahedron, angles 79 to 99°]", "Hg": "6 Cl (2 at 2.31 and 4 at 3.20 Å, the nearest two 180° apart)", "Np": "6 Cl (4 at 2.62 and 2 at 2.63 Å) [NpCl₆ octahedron]", "Cl1": "1 Hg at 2.31 Å and 2 Tl at 3.28 Å", "Cl2": "1 Np at 2.63 Å and 2 Tl at 3.09 Å", "Cl3": "1 Np at 2.62 Å, 1 Hg at 3.20 Å and 1 Tl at 3.22 Å"}, "lowest_mixture_of_other_formulas": [{"formula": "Tl2NpCl6", "space_group": "P2_1/c", "share_of_atoms": 0.75, "formation_energy_eV_per_atom": -1.741, "structure_is_from": "Alexandria"}, {"formula": "HgCl2", "space_group": "Pnma", "share_of_atoms": 0.25, "formation_energy_eV_per_atom": -0.78, "structure_is_from": "the Materials Project"}], "energy_above_that_mixture_meV_per_atom": 29}, "notes_on_the_results": {"notes": ["The lowest orders that were compared lie within 1 meV per magnetic atom of each other, so in this method the crystal would order only below about 10 K, if at all, unless other pairs of spins couple more strongly.", "Through its 6 Cl, Tl shares edges with 2 Tl, and corners with 4 Hg and 4 Np. Through its 6 Cl, Hg shares edges with 2 Np, and corners with 8 Tl. Through its 6 Cl, Np shares edges with 2 Hg, and corners with 8 Tl.", "The formation energy is relative to hcp Tl, solid Hg, Np's fitted energy and Cl₂'s fitted energy.", "The magnetic order is undecided, since the lowest states are too close to rank with confidence.", "Occupations of the f shells' natural orbitals, out of 1 for each spin, with U = 1 eV on Np: Np, majority 1.00 × 3, 0.15, 0.14 × 2, 0.00 and minority 0.10, 0.09 × 2, 0.03 × 3, 0.00. These 5f orbitals are found without spin–orbit coupling, which would mix them, so the real states are combinations of them.", "The electrons with a U may settle in several states, and this is the lowest that a search found in this cell.", "The band gap is indirect, from Γ to the zone-boundary point k = (0.5, 0.5, 0). Both edges of the gap belong to the majority spin. The least direct gap within one spin lies at Γ. Here k is in the reciprocal axes of the conventional cell."]}, "run_times": {"relaxation_and_ground_state": ["The learned potential PET-OMat, first guess at the structure, which DFT may not use (12 atoms): 12 s on 4 vCPUs (Intel Xeon).", "r²SCAN+U single point, 9 runs (12 atoms): from 32 s (16 k-points, spin-polarised, light settings) to 3.8 min (24 k-points, light settings) on 4 vCPUs (Intel Xeon), summing to 11 min.", "r²SCAN+U single point, 7 runs (24 atoms, spin-polarised, light settings): from 16 s (12 k-points) to 40 s (16 k-points) on 16 vCPUs, summing to 3.0 min.", "r²SCAN+U search for the lowest filling of the orbitals, 2 runs (12 atoms, 8 k-points, spin-polarised, light settings): 33 to 42 s each on 4 vCPUs (Intel Xeon).", "r²SCAN+U relaxation, 3 runs (spin-polarised): from 1.8 min (12 atoms, 96 k-points, 2 steps) to 3.2 min (12 atoms, 24 k-points, 12 steps) on 16 vCPUs (Intel Xeon), summing to 7.1 min.", "r²SCAN+U single point with band energies, 2 runs (12 atoms, 96 k-points, spin-polarised): 23 s (bands at 81 k-points) and 52 s (bands at 25 k-points) on 16 vCPUs.", "r²SCAN+U single point with band energies (12 atoms, 16 k-points, bands at 17 k-points, spin-polarised): 64 s on 4 vCPUs (Intel Xeon).", "r²SCAN+U+SOC single point with band energies, 2 runs (12 atoms, 16 k-points): 2.6 min (bands at 17 k-points) and 23 min (with a search for the band edges over many further k-points) on 16 vCPUs (Intel Xeon).", "Together these used 11 vCPU-hours."]}}